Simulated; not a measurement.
{"formula": "LaY5S6", "space_group": "C2/m", "property": "Bader charges", "method": {"name": "r²SCAN, with Bader's analysis of the density", "program": "our DFT code", "known_error": "In our tests on over 100 crystals, our DFT code's and VASP's mean charges of an element differed by 0.01 e in the median, and by about 0.3 e at most, in perchlorates, where our DFT code's match a calculation with all the electrons."}, "notes": ["A Bader charge is not an oxidation state: in a salt it's usually smaller, and in an alloy it also counts how the atoms share the space.", "Our own script averages the atoms' charges, and gives any maximum of the density on a bond between two like atoms of a non-metal or metalloid to those atoms.", "Electrons between the atoms, as in an electride, count as an atom's unless the density has a maximum there."], "values": {"mean_charges_e": {"La": 1.47, "Y": 1.74, "S": -1.7}, "mean_basin_volumes_Å3": {"La": 21.8, "Y": 15.5, "S": 27.1}}, "structure": {"cell": {"a": 6.844, "b": 11.863, "c": 6.841, "beta": 109.5}, "sites": [["La", "2a", 0, 0, 0], ["Y", "2d", 0, 0.5, 0.5], ["Y", "4g", 0, 0.3338, 0], ["Y", "4h", 0, 0.1623, 0.5], ["S", "4i", 0.2599, 0, 0.7456], ["S", "8j", 0.2418, 0.3273, 0.7423]], "relaxed_in": "r²SCAN", "starting_structure": "a calculated one from the Alexandria database"}, "ground_state": {"method": "r²SCAN", "program": "our DFT code", "energy_above_hull_meV_per_atom": 11, "magnetic_order": "none"}, "run_times": {"this_property": ["Our DFT code, r²SCAN single point with Bader charges (12 atoms, 360 k-points): 13 s on 16 vCPUs (AMD EPYC)."]}}